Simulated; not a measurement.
{"formula": "VMoCr14", "space_group": "Cmmm", "property": "electric field gradients and quadrupole couplings", "method": {"name": "r²SCAN", "program": "dft", "known_error": "In our tests on 74 crystals, none a known magnet or with a U, 83 quadrupole couplings lay typically 10% from the measured ones, but small ones can be far off, and in four salts with nearly degenerate d orbitals Fe's Mössbauer splittings were mostly 1.6 to 3 times too large."}, "notes": ["The gradients are for atoms at rest. Vzz is the tensor's principal value of largest size. A coupling is the size of eQVzz/h, for the isotope's tabulated quadrupole moment Q (Stone, IAEA, INDC(NDS)-0833, 2021). A site's number counts its element's sites in the structure's order.", "The gradients are those of the magnetic state, whose order, uneven filling of the orbitals or slight distortion can give a site a gradient or an asymmetry that the structure's symmetry forbids. Where it makes a site's atoms differ, the largest is given. An NQR line leaves out the hyperfine field of that order, which would split it.", "The remaining notes are on the crystal's structure and ground state.", "r²SCAN puts the magnetic metals Cr, Fe and Co too low in energy beside many of their compounds, so one that has been made can seem unstable, most of all where that element is among its competing phases.", "r²SCAN can give a metal moments that are too large, or that the real one lacks, and can choose the wrong order.", "r²SCAN's large moments on Cr made several metals' volumes over 5% too large in our tests."], "caution": "Some of these results are doubtful; see the notes after them.", "values": {"sites": {"V": {"Vzz_1e21_V_per_m2": -0.98, "asymmetry": 0.95, "Vzz_axis": "along a", "isotope": "51V", "quadrupole_coupling_size_MHz": 1.23, "highest_NQR_line_MHz": 0.237}, "Mo": {"Vzz_1e21_V_per_m2": -2.07, "asymmetry": 0.47, "isotope": "95Mo", "quadrupole_coupling_size_MHz": 1.1, "highest_NQR_line_MHz": 0.317}, "Cr1": {"Vzz_1e21_V_per_m2": 0.42, "asymmetry": 0.39, "isotope": "53Cr", "quadrupole_coupling_size_MHz": 1.53, "highest_NQR_line_MHz": 0.786}, "Cr2": {"Vzz_1e21_V_per_m2": 0.38, "asymmetry": 0.14, "isotope": "53Cr", "quadrupole_coupling_size_MHz": 1.39, "highest_NQR_line_MHz": 0.698}, "Cr3": {"Vzz_1e21_V_per_m2": 0.44, "asymmetry": 0.33, "isotope": "53Cr", "quadrupole_coupling_size_MHz": 1.59, "highest_NQR_line_MHz": 0.811}, "Cr4": {"Vzz_1e21_V_per_m2": null}, "Cr5": {"Vzz_1e21_V_per_m2": 0.83, "asymmetry": 0.13, "isotope": "53Cr", "quadrupole_coupling_size_MHz": 3.02, "highest_NQR_line_MHz": 1.51}, "Cr6": {"Vzz_1e21_V_per_m2": 0.22, "asymmetry": 0.36, "isotope": "53Cr", "quadrupole_coupling_size_MHz": 0.815, "highest_NQR_line_MHz": 0.416}}}, "structure": {"cell": {"a": 5.945, "b": 8.412, "c": 8.414}, "sites": [["V", "2a", 0, 0, 0], ["Mo", "2b", 0.5, 0, 0], ["Cr", "2c", 0.5, 0, 0.5], ["Cr", "2d", 0, 0, 0.5], ["Cr", "4e", 0.25, 0.25, 0], ["Cr", "4f", 0.25, 0.25, 0.5], ["Cr", "8n", 0, 0.2489, 0.2531], ["Cr", "8o", 0.2494, 0, 0.2508]], "relaxed_in": "r²SCAN", "starting_structure": "a calculated one from the Alexandria database"}, "ground_state": {"method": "r²SCAN", "program": "dft", "energy_above_hull_meV_per_atom": 40, "magnetic_order": "ferrimagnetic"}, "notes_on_the_results": {"notes": ["In 10²¹ V/m², Vzz comes out as +0.09 (asymmetry 0.68) at Cr4. That isn't given as a value, since it changes much with the k-points.", "At V, a coarser mesh of k-points changes the gradient by 5%.", "By Löwdin's projections, V's d orbitals hold 3.93 electrons, and dxy + dx²−y² − (dxz + dyz)/2 − dz² is −0.02, with z along the axis of Vzz. These counts move charge from anions to cations, so they compare only between sites with like neighbours, and to about 0.03 electron. A positive imbalance makes Vzz more positive, but uneven p orbitals, which aren't counted, often outweigh it.", "At Mo, Cr1, Cr2, Cr3, Cr5 and Cr6, a coarser mesh of k-points may change the gradient by up to a quarter, or by 0.04 × 10²¹ V/m² where it is small.", "Where the asymmetry is near 1, Vzz's sign and axis say little."]}, "run_times": {"this_property": ["r²SCAN single point with electric field gradients, 2 runs (16 atoms, spin-polarised): 42 s (420 k-points) and 1.8 min (960 k-points) on 16 vCPUs (AMD EPYC).", "r²SCAN single point (16 atoms, 968 k-points, spin-polarised): 1.9 min on 16 vCPUs (AMD EPYC).", "Together these used 71 vCPU-minutes."]}}